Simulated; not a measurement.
{"property": "binding of a point defect to a dislocation", "host": "Si", "host_structure": "diamond-cubic", "dislocation": "perfect 60° dislocation", "burgers_vector": "1/2⟨110⟩, 3.85 Å long", "line": "⟨110⟩", "glide_plane": "{111}", "form": "glide set, with a 5/7 ring and its core atoms paired along the line (rings as seen along the line)", "defect": "interstitial K", "series": ["Interstitials at the perfect 60° dislocation (glide set) in Si, by defect", "Interstitial K at the dislocations of Si, by dislocation", "Interstitial K at the perfect 60° dislocation (glide set) in diamond-cubic elements, by host"], "definition": "The defect's energy in the perfect crystal less that at its best place found at the core, each over the same cell without it, so that a positive value means attraction. The defect is defined by the atoms added and removed, and may take any shape. The main value has the Fermi level at the middle of each method's own gap, and on each side the charge that HSE06 makes stable there, among those found. The cores' own bands keep their filling.", "cell": "A periodic cell of 576 atoms, 15.4 Å long along the line, has two straight dislocations of opposite sign. Each lies 18 Å from the nearest other, and the cell was strained to cancel its mean stress, except along the line. They were begun undissociated, and the cell is too small for widely split partials. One dislocation takes the defect.", "method": "Plane-wave PAW DFT in our DFT code, at 0 K, with no vibrations or spin–orbit coupling. Every run has a cutoff of 330 eV (the middle of its fade, and below the program's default for many elements) and Gaussian smearing of 0.01 eV. r²SCAN relaxed the structures, at its own lattice. The values in HSE06 and a dielectric-dependent r²SCAN hybrid (8.5% exact exchange, which is 1/ε∞ in r²SCAN) are single points on those. Each supercell's energy follows our DFT code's search for lower electronic states, magnetic ones included. The reference is a perfect supercell of 576 atoms with the same length along the line. Forces are under 0.02 eV/Å, at the k-point (¼, ¼, ¼). Charged cells have Kumagai and Oba's correction, with r²SCAN's static permittivity (a mean of 11.7), and the two cells are aligned by the potential at the atoms farthest from the cores. A charge counts only where our own test finds its carriers bound to the defect, and not spread through the cell or along a core. A carrier that only a hybrid's own relaxation would trap is missed.", "search": "At the core the learned potential PET-MAD made 96 relaxations, from unlike hollows and other places and from random leaps. At each charge of the main search another learned potential relaxed 76 starts. In 40 more in all, the interstitial had changed places with a near atom. DFT relaxed 6 structures: the lowest of those, and at other charges its own lowest. The perfect crystal was searched likewise, with 13 in DFT.", "known_errors": "This kind of calculation missed its small check against measurements. In Si, r²SCAN binds neutral O 44% and neutral B 90% more strongly than measured, and neutral Au 53% more weakly, though measurements average over sites. A weaker check of sites, mostly against images of nitride alloys, passed with 9 of 10: in eight cases in GaN, AlN and diamond (four from one experiment) r²SCAN puts the solute on the observed side of the core, as its size alone would, and in GaN it picks the dislocation that gathers more Al, but not the one that gathers more Mg. Binding energies in other hosts, and the charge levels, are unchecked. In 15 repeats, a cell with 1.8 times the atoms changed r²SCAN's binding by 0.025 eV (3%) on average, and by up to 0.08 eV (20%) for a charged dopant in GaAs. In 5, a longer line changed it by 0.016 eV (1%) on average. In 29 random cases, two searches from different seeds, one twice as wide and neither with exchanges of atoms, gave main values within 0.05 eV in 25. For a vacancy and an interstitial in SiC they differed by 0.6 and 0.7 eV (19 and 66%). In 6 cases the energy at some charge differed by over 0.1 eV, so the other charges and the levels are less sure. On 67 bindings in 14 semiconductors, r²SCAN in VASP differed by 0.024 eV (2%) on average, and at most by 0.18 eV (43%), for Cu in InP. That leaves out five in which VASP ended in another spin state, and those in which it gave no value. In 58 tests of r²SCAN, PBEsol and RPBE on small cells, these settings gave forces within 0.5% of those at 600 eV with the default cores.", "doubts": ["Some of these results are doubtful; see the notes after them."], "charge": {"at_the_core": 1, "in_the_perfect_crystal": 1}, "binding_energy_eV": {"r²SCAN": 4.51, "HSE06": 4.37, "dielectric-dependent r²SCAN hybrid": 4.52}, "agreement": "All find attraction. They span 0.15 eV, or 3% of their mean size.", "by_charge": {"+3": {"r²SCAN at the core": "leaves holes in a band", "r²SCAN in the perfect crystal": "leaves holes in a band"}, "+2": {"r²SCAN at the core": "not calculated", "r²SCAN in the perfect crystal": "7 Si at 2.70–3.36 Å, 1.0 μB, and metastable, as freeing carriers to a band gains 0.78 eV"}, "+1": {"r²SCAN at the core": "15 Si at 3.03–3.73 Å, 0.0 μB", "r²SCAN in the perfect crystal": "10 Si at 2.59–2.85 Å, 0.0 μB", "binding_eV": {"r²SCAN": 4.51, "HSE06": 4.37}}, "0": {"r²SCAN at the core": "leaves electrons in a band", "r²SCAN in the perfect crystal": "8 Si at 2.70–3.19 Å, 1.0 μB"}, "−1": {"r²SCAN at the core": "leaves electrons in a band", "r²SCAN in the perfect crystal": "8 Si at 2.78–3.14 Å, 0.0 μB"}, "−3": {"r²SCAN at the core": "not calculated", "r²SCAN in the perfect crystal": "leaves electrons in a band"}}, "charge_levels": {"about": "Transitions between the charges that count, in eV above the perfect crystal's valence edge, so with no shallow, hydrogen-like ones. HSE06 has only the charges that r²SCAN makes stable in or near its gap, at the core or in the crystal. The core's are given only within the window in which the clean core stays neutral, as judged by the clean array's bands and by opening a bond to trap two carriers.", "r²SCAN": {"crystal's_gap": 0.77, "in_the_perfect_crystal": {"+1/−1": 0.56}, "window": [0.21, 0.34], "at_the_core": "none found", "binding_eV_with_the_Fermi_level_at_the_window's_ends": [4.51, 4.51]}, "HSE06": {"crystal's_gap": 1.15, "in_the_perfect_crystal": {"+1/−1": 0.87}, "window": [0.23, 0.73], "at_the_core": "none found", "binding_eV_with_the_Fermi_level_at_the_window's_ends": [4.37, 4.37]}}, "by_place": {"about": "r²SCAN's binding at each unlike place that it relaxed, with the charge +1 there and in the perfect crystal.", "columns": ["x from the core's middle (Å)", "y", "the clean site's volume (% over the crystal's)", "nearest atoms", "binding (eV)"], "rows": [[-0.1, -0.2, 4.3, "15 Si at 3.03–3.73 Å", 4.51], [-0.4, -0.8, 6.6, "12 Si at 2.87–3.37 Å", 4.17]]}, "structures_in_r²SCAN": {"about": "Of the main states. Atoms are given in Å from the guest, with z along the line, and at the core y normal to {111}. The crystal's nearest neighbours are 2.36 Å apart. An interstitial's clean site is the six nearest atoms of the clean cell. A Löwdin charge depends on its basis, and suits only a comparison of the two places.", "clean_core": {"period_ang": 7.7, "in_7.70_ang_of_line": {"rings_of_3_4_5_or_7_atoms": {"5": 5, "7": 6}, "atoms_without_their_four_usual_neighbours": {}}, "shortest_and_longest_bonds_ang": {"Si–Si": [2.28, 2.54]}, "least_and_greatest_bond_angle_deg": [91, 138]}, "at_the_core": {"ang_from_the_core's_middle": 0.3, "side": "level with its middle", "clean_site's_Voronoi_volume_percent_over_the_crystal's": 4.3, "electron's_potential_energy_at_the_clean_site_over_the_far_atoms'_eV": -0.04, "nearest_atoms": "15 Si at 3.03–3.73 Å", "host_atoms_that_moved_over_0.3_bonds": 2, "Lowdin_charge_e": 0.82, "moment_added_to_the_cell_muB": 0.0, "charge_correction_eV": 0.07, "atoms": ["K 0.00 0.00 0.00", "Si -0.63 0.59 -2.90", "Si -0.37 0.72 2.97", "Si 2.96 -0.48 0.77", "Si -2.44 -0.50 -1.91", "Si -2.27 -0.46 2.19", "Si 2.90 0.51 -1.40", "Si 1.49 -0.51 -2.95", "Si 1.95 0.51 2.70", "Si -0.75 2.81 1.82", "Si -3.42 0.32 0.12", "Si -0.43 -3.45 0.49", "Si 2.07 -2.77 0.73", "Si -1.79 -2.80 -1.52", "Si -0.77 2.83 -2.22", "Si 2.41 2.75 -0.75", "Si -1.81 3.46 -0.19", "Si 1.36 3.57 1.26", "Si -1.73 -2.78 2.37"]}, "in_the_perfect_crystal": {"nearest_atoms": "10 Si at 2.59–2.85 Å", "host_atoms_that_moved_over_0.3_bonds": 0, "Lowdin_charge_e": 0.85, "moment_added_to_the_cell_muB": 0.0, "charge_correction_eV": 0.07, "atoms": ["K 0.00 0.00 0.00", "Si 1.23 -0.87 2.11", "Si 1.23 -0.87 -2.11", "Si -2.44 -0.87 0.00", "Si 0.00 2.59 0.00", "Si -2.32 1.64 0.00", "Si 1.17 1.64 -2.00", "Si 1.17 1.64 2.00", "Si -1.16 -1.65 -2.00", "Si -1.16 -1.65 2.00", "Si 2.32 -1.64 0.00"]}}, "notes_on_the_results": {"doubts": ["In r²SCAN the clean cell would itself take up charge at that Fermi level, so the neutral line isn't the true reference there."]}, "run_times": ["r²SCAN relaxation of the host alone in the dipole's cell, with a search for lower electronic states, in our DFT code (576 atoms): 521 s on 32 vCPUs (Intel Xeon).", "a search of a defect's sites and shapes, with the learned potential PET-MAD, 2 runs (576 atoms): 290 to 677 s each on 16 vCPUs (AMD EPYC).", "r²SCAN relaxation of the defect in the dipole's cell, with a search for lower electronic states, in our DFT code, 6 runs (577 atoms): 26 to 48 s each on one H100.", "relaxations with a learned potential, and not DFT, 13 runs (577 atoms): 8 to 19 s each on one shared H100.", "r²SCAN relaxation of the host after the guest has left, in the dipole's cell, with a search for lower electronic states, in our DFT code, 2 runs (576 atoms): 29 to 34 s each on one H100.", "HSE06 single point of the defect in the dipole's cell, with a search for lower electronic states, in our DFT code (577 atoms): 48 s on one H100.", "HSE06 single point of the host alone in the dipole's cell, with a search for lower electronic states, in our DFT code (576 atoms): 46 s on one H200.", "r²SCAN relaxation of carriers that the clean core traps, in the dipole's cell, with a search for lower electronic states, in our DFT code, 2 runs (576 atoms): 480 to 506 s each on 32 vCPUs (AMD EPYC).", "dielectric-dependent r²SCAN hybrid single point of the defect in the dipole's cell, with a search for lower electronic states, in our DFT code (577 atoms): 61 s on one H100.", "dielectric-dependent r²SCAN hybrid single point of the host alone in the dipole's cell, with a search for lower electronic states, in our DFT code (576 atoms): 60 s on one H200.", "r²SCAN relaxation of the host alone in the perfect supercell, with a search for lower electronic states, in our DFT code (576 atoms): 321 s on 32 vCPUs (AMD EPYC).", "r²SCAN relaxation of the defect in the perfect supercell, with a search for lower electronic states, in our DFT code, 13 runs (577 atoms): 25 to 126 s each on one H100.", "HSE06 single point of the defect in the perfect supercell, with a search for lower electronic states, in our DFT code, 2 runs (577 atoms): 47 to 53 s each on one H100.", "HSE06 single point of the host alone in the perfect supercell, with a search for lower electronic states, in our DFT code (576 atoms): 47 s on one H100.", "dielectric-dependent r²SCAN hybrid single point of the defect in the perfect supercell, with a search for lower electronic states, in our DFT code (577 atoms): 60 s on one H100.", "dielectric-dependent r²SCAN hybrid single point of the host alone in the perfect supercell, with a search for lower electronic states, in our DFT code (576 atoms): 56 s on one H200."]}